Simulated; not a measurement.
{"formula": "YAsO4", "space_group": "I4_1/amd", "property": "relaxed structure and ground state", "method": {"name": "BEEF-vdW", "program": "VASP 6.6.1", "in_general": "The crystal is relaxed with density functional theory in VASP, a plane-wave PAW code, using BEEF-vdW, a nonlocal van der Waals functional that was trained on molecules, solids and surfaces, with spin. DFT starts from a learned potential's guess (PET-MAD or PET-OMat) where that lies near the starting structure, and from the starting structure too where the guess goes far. A few collinear magnetic orders are tried wherever a moment survives, and the relaxation keeps the starting symmetry unless such an order lowers it. All this is at 0 K, for perfectly ordered crystals, without zero-point energy, spin–orbit coupling or a Hubbard U. VASP gives the energies, forces and stresses, and our own optimiser moves the atoms and the cell, with the stress corrected for the finite cutoff."}, "values": {"volume_Å3_per_atom": 13.57, "density_g_per_cm3": 4.65, "formation_energy_eV_per_atom": -2.406, "band_gap_eV": 4.04, "least_direct_gap_eV": 4.04, "magnetic_order": "none"}, "structure": {"origin_choice": 2, "cell": {"a": 7.156, "c": 6.36}, "sites": [["Y", "4a", 0, 0.75, 0.125], ["As", "4b", 0, 0.25, 0.375], ["O", "16h", 0, 0.0697, 0.2]], "relaxed_in": "BEEF-vdW", "starting_structure": "a calculated one from the Materials Project", "before_relaxation": {"space_group": "I4_1/amd", "origin_choice": 2, "cell": {"a": 7.068, "c": 6.311}, "sites": [["Y", "4a", 0, 0.75, 0.125], ["As", "4b", 0, 0.25, 0.375], ["O", "16h", 0, 0.0682, 0.2]]}}, "notes_on_the_results": {"notes": ["Relaxed YAsO₄: space group I4_1/amd, 12 atoms in the primitive cell, 13.57 Å³ per atom, 4.65 g/cm³", "Neighbours: Y has 8 O (4 at 2.34 and 4 at 2.44 Å). As has 4 O at 1.70 Å [AsO₄ tetrahedron, angles 98 to 115°]. O has 1 As at 1.70 Å and 2 Y at 2.34 and 2.44 Å. The shortest Y–Y distance is 3.92 Å.", "Formation energy: −2.406 eV per atom, from hcp Y (space group P6_3/mmc), grey As (space group R-3m) and O₂ molecules.", "Magnetism: no moments survive from a start with parallel spins.", "Band gap (BEEF-vdW): 4.04 eV, direct, at Γ."]}, "run_times": {"this_calculation": ["VASP, BEEF-vdW single point, 2 runs (12 atoms): 41 s (3×3×3 k-mesh, spin-polarised, light settings) and 56 s (5×5×5 k-mesh) on 16 vCPUs.", "The learned potential PET-OMat, finite-difference Hessian to precondition DFT's relaxation (12 atoms): 9 s on 4 vCPUs (AMD EPYC).", "VASP, BEEF-vdW relaxation (12 atoms, 3×3×3 k-mesh, 4 steps): 1.7 min on 16 vCPUs (AMD EPYC).", "VASP, BEEF-vdW single point with band energies (12 atoms, 4×4×4 k-mesh, bands at 79 k-points): 82 s on 16 vCPUs (Intel Xeon).", "Together these used 76 vCPU-minutes."]}}